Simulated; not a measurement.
{"material": "amorphous Zr₀.₉Sc₀.₁O₁.₉₅ on 4H-SiC", "family": "amorphous insulators on GaN and silicon carbide", "design": {"channel": "4H-SiC", "host": "Zr", "guest": "Sc", "share": 0.1, "nitrogen": 0}, "what": "one periodic stack of amorphous Zr₀.₉Sc₀.₁O₁.₉₅ and 4H-SiC(0001), with two interfaces", "formula": "Sc4Zr31C120H24O80Si120", "method": "Quenched from the melt with the learned potential PET-MAD, and partly relaxed in r²SCAN with the channel's inner planes held. The barriers use this stack's line-up, HSE06 edges for the channel, and dielectric-dependent PBE0 edges for the vibrating glass. The channel is two mirrored halves, whose backs are capped with hydrogen and face each other across a gap.", "check_against_measurements": {"summary": "Barriers for holes were compared with 18 photoemission values from three groups, mostly of simple oxides on GaN. A change of insulator within one group's values was 0.63 eV off, against 1.03 eV for predicting no change, but among the metal oxides alone it was hardly better than predicting no change. Barriers for electrons failed the same check (1.6 eV off, no better than no change), and oxynitrides, the interface's own dipole and the other properties are unchecked.", "properties": {"barrier for holes": {"bar": "missed, with an error in a change of 0.63 eV, where 0.5 was allowed and predicting no change gives 1.03", "least_change_taken_as_resolved": "0.65 eV"}}, "failed": {"barrier for electrons": "an error in a change of 1.63 eV, against a bar of 0.50 and 1.60 for predicting no change"}}, "known_limit": "Against 12 measured cases on GaN and SiC, ten of this method's conduction edges were within about 0.8 eV, as often high as low. MgO's was about 3 eV too low, and that of an oxide of Al and Ti 1.5 eV too high. So a change in the barrier for electrons between insulators was no better than predicting none.", "caveats": ["By our own rule, a cell is partly crystallised if its cations' strongest Bragg peak is over half a perfect crystal's. Glassy ones have 0.15 to 0.4 of it, and some lie between.", "The hybrid's gaps of these glasses can miss those of real films by about 2 eV either way. Silica's is 9.9 eV against a measured 8.9 (Afanas'ev and Stesmans, 2000), and MgO's barriers on GaN are 2.3 eV for holes and 0.1 for electrons, against a measured 1.2 and 2.8 (Supardan and colleagues, 2019)."], "quench_ps": 13.8, "partly_crystallised": false, "strongest_bragg_peak_of_the_cations": 0.328, "barriers_ev": {"electrons": 0.206, "holes": 2.278}, "r2scan_gap_at_one_k_point_ev": 2.511, "largest_force_left_ev_angstrom": 0.161, "structure_from_learned_potential": {"lattice_angstrom": [[9.228, 5.328, 0.0], [-9.228, 5.328, 0.0], [0.0, 0.0, 46.198]], "sites_fractional": [["Si", 0.9973, 0.4989, 0.5925], ["Si", 0.1675, 0.8386, 0.594], ["Si", 0.9998, 0.0027, 0.5937], ["Si", 0.1641, 0.3395, 0.5934], ["Si", 0.3338, 0.6687, 0.5945], ["Si", 0.3389, 0.1736, 0.5947], ["Si", 0.4965, 0.5006, 0.5935], ["Si", 0.6658, 0.8347, 0.5935], ["Si", 0.4982, 0.0032, 0.5952], ["Si", 0.6691, 0.3412, 0.5917], ["Si", 0.8378, 0.6708, 0.5907], ["Si", 0.8335, 0.1689, 0.5945], ["C", 0.1662, 0.669, 0.581], ["C", 0.3339, 0.0046, 0.5802], ["C", 0.1685, 0.1712, 0.5817], ["C", 0.3329, 0.5029, 0.5795], ["C", 0.4998, 0.8366, 0.5808], ["C", 0.5001, 0.3372, 0.5792], ["C", 0.6659, 0.6671, 0.5801], ["C", 0.8327, 0.0023, 0.5801], ["C", 0.6666, 0.1694, 0.581], ["C", 0.8358, 0.5041, 0.5781], ["C", 0.0027, 0.8387, 0.5789], ["C", 0.9973, 0.3336, 0.5791], ["Si", 0.1668, 0.6672, 0.5393], ["Si", 0.3335, 0.001, 0.5392], ["Si", 0.1672, 0.1674, 0.5396], ["Si", 0.3332, 0.5005, 0.5388], ["Si", 0.4998, 0.8341, 0.5394], ["Si", 0.4994, 0.3336, 0.5386], ["Si", 0.666, 0.6665, 0.5388], ["Si", 0.8331, 0.0006, 0.5391], ["Si", 0.6665, 0.1666, 0.5394], ["Si", 0.8339, 0.5005, 0.5379], ["Si", 0.001, 0.8347, 0.5384], ["Si", 0.9994, 0.3331, 0.5386], ["C", 0.1667, 0.5, 0.5252], ["C", 0.3333, 0.8333, 0.5252], ["C", 0.1667, 1.0, 0.5252], ["C", 0.3333, 0.3333, 0.5252], ["C", 0.5, 0.6667, 0.5252], ["C", 0.5, 0.1667, 0.5252], ["C", 0.6667, 0.5, 0.5252], ["C", 0.8333, 0.8333, 0.5252], ["C", 0.6667, 1.0, 0.5252], ["C", 0.8333, 0.3333, 0.5252], ["C", 0.0, 0.6667, 0.5252], ["C", 0.0, 0.1667, 0.5252], ["Si", 0.1667, 0.5, 0.4842], ["Si", 0.3333, 0.8333, 0.4842], ["Si", 0.1667, 1.0, 0.4842], ["Si", 0.3333, 0.3333, 0.4842], ["Si", 0.5, 0.6667, 0.4842], ["Si", 0.5, 0.1667, 0.4842], ["Si", 0.6667, 0.5, 0.4842], ["Si", 0.8333, 0.8333, 0.4842], ["Si", 0.6667, 1.0, 0.4842], ["Si", 0.8333, 0.3333, 0.4842], ["Si", 0.0, 0.6667, 0.4842], ["Si", 0.0, 0.1667, 0.4842], ["C", 0.1667, 0.6667, 0.4705], ["C", 0.3333, 0.0, 0.4705], ["C", 0.1667, 0.1667, 0.4705], ["C", 0.3333, 0.5, 0.4705], ["C", 0.5, 0.8333, 0.4705], ["C", 0.5, 0.3333, 0.4705], ["C", 0.6667, 0.6667, 0.4705], ["C", 0.8333, 0.0, 0.4705], ["C", 0.6667, 0.1667, 0.4705], ["C", 0.8333, 0.5, 0.4705], ["C", 0.0, 0.8333, 0.4705], ["C", 0.0, 0.3333, 0.4705], ["Si", 0.1667, 0.6667, 0.4297], ["Si", 0.3333, 0.0, 0.4297], ["Si", 0.1667, 0.1667, 0.4297], ["Si", 0.3333, 0.5, 0.4297], ["Si", 0.5, 0.8333, 0.4297], ["Si", 0.5, 0.3333, 0.4297], ["Si", 0.6667, 0.6667, 0.4297], ["Si", 0.8333, 0.0, 0.4297], ["Si", 0.6667, 0.1667, 0.4297], ["Si", 0.8333, 0.5, 0.4297], ["Si", 0.0, 0.8333, 0.4297], ["Si", 0.0, 0.3333, 0.4297], ["C", 1.0, 0.5, 0.4162], ["C", 0.1667, 0.8333, 0.4162], ["C", 0.0, 0.0, 0.4162], ["C", 0.1667, 0.3333, 0.4162], ["C", 0.3333, 0.6667, 0.4162], ["C", 0.3333, 0.1667, 0.4162], ["C", 0.5, 0.5, 0.4162], ["C", 0.6667, 0.8333, 0.4162], ["C", 0.5, 1.0, 0.4162], ["C", 0.6667, 0.3333, 0.4162], ["C", 0.8333, 0.6667, 0.4162], ["C", 0.8333, 0.1667, 0.4162], ["Si", 1.0, 0.5, 0.3752], ["Si", 0.1667, 0.8333, 0.3752], ["Si", 0.0, 0.0, 0.3752], ["Si", 0.1667, 0.3333, 0.3752], ["Si", 0.3333, 0.6667, 0.3752], ["Si", 0.3333, 0.1667, 0.3752], ["Si", 0.5, 0.5, 0.3752], ["Si", 0.6667, 0.8333, 0.3752], ["Si", 0.5, 1.0, 0.3752], ["Si", 0.6667, 0.3333, 0.3752], ["Si", 0.8333, 0.6667, 0.3752], ["Si", 0.8333, 0.1667, 0.3752], ["C", 0.1667, 0.6667, 0.3615], ["C", 0.3333, 0.0, 0.3615], ["C", 0.1667, 0.1667, 0.3615], ["C", 0.3333, 0.5, 0.3615], ["C", 0.5, 0.8333, 0.3615], ["C", 0.5, 0.3333, 0.3615], ["C", 0.6667, 0.6667, 0.3615], ["C", 0.8333, 0.0, 0.3615], ["C", 0.6667, 0.1667, 0.3615], ["C", 0.8333, 0.5, 0.3615], ["C", 0.0, 0.8333, 0.3615], ["C", 0.0, 0.3333, 0.3615], ["H", 0.1667, 0.6667, 0.3384], ["H", 0.3333, 0.0, 0.3384], ["H", 0.1667, 0.1667, 0.3384], ["H", 0.3333, 0.5, 0.3384], ["H", 0.5, 0.8333, 0.3384], ["H", 0.5, 0.3333, 0.3384], ["H", 0.6667, 0.6667, 0.3384], ["H", 0.8333, 0.0, 0.3384], ["H", 0.6667, 0.1667, 0.3384], ["H", 0.8333, 0.5, 0.3384], ["H", 0.0, 0.8333, 0.3384], ["H", 0.0, 0.3333, 0.3384], ["Si", 0.0035, 0.5019, 0.0001], ["Si", 0.1696, 0.8345, 0.9991], ["Si", 0.9997, 0.9995, 0.9999], ["Si", 0.1675, 0.3321, 0.9994], ["Si", 0.3336, 0.6668, 0.9998], ["Si", 0.3331, 0.1672, 0.999], ["Si", 0.503, 0.5016, 0.9998], ["Si", 0.6669, 0.8322, 0.0012], ["Si", 0.5024, 0.0029, 0.9996], ["Si", 0.67, 0.3377, 0.9997], ["Si", 0.837, 0.6682, 0.0004], ["Si", 0.8346, 0.167, 0.0015], ["C", 0.1677, 0.6683, 0.0136], ["C", 0.3345, 0.0014, 0.0131], ["C", 0.1669, 0.1657, 0.0134], ["C", 0.3346, 0.4996, 0.0129], ["C", 0.5004, 0.8346, 0.0135], ["C", 0.5007, 0.3329, 0.0129], ["C", 0.6692, 0.6667, 0.0141], ["C", 0.8346, 0.0005, 0.0141], ["C", 0.6686, 0.1698, 0.0135], ["C", 0.8362, 0.5015, 0.0138], ["C", 0.0028, 0.8349, 0.0133], ["C", 0.0021, 0.3343, 0.0136], ["Si", 0.1667, 0.6671, 0.0544], ["Si", 0.3333, 0.0002, 0.0541], ["Si", 0.1668, 0.1664, 0.0542], ["Si", 0.3335, 0.4998, 0.0541], ["Si", 0.4997, 0.8335, 0.0543], ["Si", 0.4999, 0.333, 0.0541], ["Si", 0.667, 0.6664, 0.0546], ["Si", 0.8338, 0.0002, 0.0548], ["Si", 0.6668, 0.1673, 0.0545], ["Si", 0.8338, 0.5002, 0.0545], ["Si", 0.0007, 0.8337, 0.0543], ["Si", 0.0006, 0.3337, 0.0545], ["C", 0.1667, 0.5, 0.068], ["C", 0.3333, 0.8333, 0.068], ["C", 0.1667, 1.0, 0.068], ["C", 0.3333, 0.3333, 0.068], ["C", 0.5, 0.6667, 0.068], ["C", 0.5, 0.1667, 0.068], ["C", 0.6667, 0.5, 0.068], ["C", 0.8333, 0.8333, 0.068], ["C", 0.6667, 1.0, 0.068], ["C", 0.8333, 0.3333, 0.068], ["C", 0.0, 0.6667, 0.068], ["C", 0.0, 0.1667, 0.068], ["Si", 0.1667, 0.5, 0.109], ["Si", 0.3333, 0.8333, 0.109], ["Si", 0.1667, 1.0, 0.109], ["Si", 0.3333, 0.3333, 0.109], ["Si", 0.5, 0.6667, 0.109], ["Si", 0.5, 0.1667, 0.109], ["Si", 0.6667, 0.5, 0.109], ["Si", 0.8333, 0.8333, 0.109], ["Si", 0.6667, 1.0, 0.109], ["Si", 0.8333, 0.3333, 0.109], ["Si", 0.0, 0.6667, 0.109], ["Si", 0.0, 0.1667, 0.109], ["C", 0.1667, 0.6667, 0.1227], ["C", 0.3333, 0.0, 0.1227], ["C", 0.1667, 0.1667, 0.1227], ["C", 0.3333, 0.5, 0.1227], ["C", 0.5, 0.8333, 0.1227], ["C", 0.5, 0.3333, 0.1227], ["C", 0.6667, 0.6667, 0.1227], ["C", 0.8333, 0.0, 0.1227], ["C", 0.6667, 0.1667, 0.1227], ["C", 0.8333, 0.5, 0.1227], ["C", 0.0, 0.8333, 0.1227], ["C", 0.0, 0.3333, 0.1227], ["Si", 0.1667, 0.6667, 0.1635], ["Si", 0.3333, 0.0, 0.1635], ["Si", 0.1667, 0.1667, 0.1635], ["Si", 0.3333, 0.5, 0.1635], ["Si", 0.5, 0.8333, 0.1635], ["Si", 0.5, 0.3333, 0.1635], ["Si", 0.6667, 0.6667, 0.1635], ["Si", 0.8333, 0.0, 0.1635], ["Si", 0.6667, 0.1667, 0.1635], ["Si", 0.8333, 0.5, 0.1635], ["Si", 0.0, 0.8333, 0.1635], ["Si", 0.0, 0.3333, 0.1635], ["C", 1.0, 0.5, 0.177], ["C", 0.1667, 0.8333, 0.177], ["C", 0.0, 0.0, 0.177], ["C", 0.1667, 0.3333, 0.177], ["C", 0.3333, 0.6667, 0.177], ["C", 0.3333, 0.1667, 0.177], ["C", 0.5, 0.5, 0.177], ["C", 0.6667, 0.8333, 0.177], ["C", 0.5, 1.0, 0.177], ["C", 0.6667, 0.3333, 0.177], ["C", 0.8333, 0.6667, 0.177], ["C", 0.8333, 0.1667, 0.177], ["Si", 1.0, 0.5, 0.218], ["Si", 0.1667, 0.8333, 0.218], ["Si", 0.0, 0.0, 0.218], ["Si", 0.1667, 0.3333, 0.218], ["Si", 0.3333, 0.6667, 0.218], ["Si", 0.3333, 0.1667, 0.218], ["Si", 0.5, 0.5, 0.218], ["Si", 0.6667, 0.8333, 0.218], ["Si", 0.5, 1.0, 0.218], ["Si", 0.6667, 0.3333, 0.218], ["Si", 0.8333, 0.6667, 0.218], ["Si", 0.8333, 0.1667, 0.218], ["C", 0.1667, 0.6667, 0.2317], ["C", 0.3333, 0.0, 0.2317], ["C", 0.1667, 0.1667, 0.2317], ["C", 0.3333, 0.5, 0.2317], ["C", 0.5, 0.8333, 0.2317], ["C", 0.5, 0.3333, 0.2317], ["C", 0.6667, 0.6667, 0.2317], ["C", 0.8333, 0.0, 0.2317], ["C", 0.6667, 0.1667, 0.2317], ["C", 0.8333, 0.5, 0.2317], ["C", 0.0, 0.8333, 0.2317], ["C", 0.0, 0.3333, 0.2317], ["H", 0.1667, 0.6667, 0.2548], ["H", 0.3333, 0.0, 0.2548], ["H", 0.1667, 0.1667, 0.2548], ["H", 0.3333, 0.5, 0.2548], ["H", 0.5, 0.8333, 0.2548], ["H", 0.5, 0.3333, 0.2548], ["H", 0.6667, 0.6667, 0.2548], ["H", 0.8333, 0.0, 0.2548], ["H", 0.6667, 0.1667, 0.2548], ["H", 0.8333, 0.5, 0.2548], ["H", 0.0, 0.8333, 0.2548], ["H", 0.0, 0.3333, 0.2548], ["O", 0.7577, 0.4226, 0.9105], ["Zr", 0.2108, 0.6436, 0.9296], ["O", 0.7745, 0.157, 0.9101], ["O", 0.7825, 0.372, 0.6758], ["Zr", 0.7712, 0.9851, 0.9363], ["O", 0.103, 0.6413, 0.8487], ["O", 0.5215, 0.5068, 0.9647], ["Zr", 0.3672, 0.893, 0.8168], ["O", 0.6735, 0.8268, 0.6291], ["O", 0.1707, 0.851, 0.6295], ["O", 0.6936, 0.7741, 0.7416], ["O", 0.1806, 0.052, 0.6822], ["Sc", 0.8266, 0.6067, 0.8206], ["O", 0.8955, 0.7978, 0.8523], ["Zr", 0.9641, 0.5314, 0.8794], ["O", 0.8791, 0.0657, 0.754], ["O", 0.9574, 0.7406, 0.689], ["Zr", 0.1658, 0.2106, 0.7725], ["O", 0.0269, 0.0271, 0.7944], ["O", 0.9769, 0.4836, 0.628], ["O", 0.781, 0.4988, 0.8585], ["O", 0.1607, 0.3146, 0.9642], ["Zr", 0.959, 0.3076, 0.7494], ["Zr", 0.5913, 0.3275, 0.8746], ["O", 0.5051, 0.0169, 0.9646], ["O", 0.5243, 0.062, 0.7962], ["O", 0.3229, 0.6616, 0.9651], ["Zr", 0.2117, 0.6652, 0.7075], ["O", 0.6765, 0.3709, 0.6263], ["O", 0.0792, 0.1303, 0.8511], ["O", 0.4027, 0.3931, 0.6836], ["Zr", 0.8459, 0.3347, 0.9376], ["O", 0.2032, 0.1006, 0.7392], ["O", 0.6277, 0.8727, 0.9051], ["O", 0.446, 0.3492, 0.8506], ["O", 0.6919, 0.454, 0.725], ["Zr", 0.7352, 0.974, 0.7228], ["O", 0.0444, 0.6823, 0.9118], ["O", 0.1788, 0.0034, 0.9185], ["O", 0.0476, 0.522, 0.7396], ["O", 0.2252, 0.6953, 0.7961], ["Sc", 0.0023, 0.8186, 0.9343], ["O", 0.7869, 0.7309, 0.9137], ["O", 0.9875, 0.775, 0.7994], ["O", 0.7031, 0.5859, 0.6721], ["O", 0.5056, 0.138, 0.8999], ["O", 0.8576, 0.2185, 0.7064], ["Zr", 0.762, 0.6564, 0.7156], ["Zr", 0.8296, 0.8337, 0.6519], ["O", 0.6908, 0.6716, 0.8017], ["Zr", 0.068, 0.9599, 0.832], ["O", 0.0199, 0.4252, 0.9108], ["Zr", 0.4927, 0.4894, 0.8163], ["Zr", 0.1576, 0.1713, 0.9349], ["O", 0.1546, 0.3586, 0.6285], ["O", 0.3632, 0.1872, 0.6308], ["O", 0.2623, 0.983, 0.8318], ["O", 0.3463, 0.846, 0.9146], ["Zr", 0.32, 0.5027, 0.6568], ["O", 0.6866, 0.3573, 0.9638], ["Zr", 0.3272, 0.0005, 0.6562], ["Sc", 0.1309, 0.9063, 0.7157], ["O", 0.0581, 0.3271, 0.7889], ["Zr", 0.6892, 0.2586, 0.8024], ["O", 0.4818, 0.0022, 0.6304], ["Zr", 0.9034, 0.5767, 0.6594], ["Zr", 0.5966, 0.0192, 0.8786], ["O", 0.9225, 0.4899, 0.7998], ["Zr", 0.977, 0.1914, 0.877], ["Zr", 0.6713, 0.2471, 0.7129], ["O", 0.2611, 0.8545, 0.6886], ["O", 0.8289, 0.1645, 0.9654], ["O", 0.2086, 0.8027, 0.7417], ["O", 0.8445, 0.1766, 0.6303], ["O", 0.3589, 0.6267, 0.6932], ["O", 0.8048, 0.8931, 0.6911], ["O", 0.3234, 0.1632, 0.963], ["O", 0.6724, 0.8358, 0.9663], ["O", 0.954, 0.0521, 0.9127], ["Zr", 0.7337, 0.7995, 0.8756], ["O", 0.9382, 0.7633, 0.7447], ["O", 0.9813, 0.3607, 0.8543], ["Zr", 0.6688, 0.5297, 0.9359], ["O", 0.468, 0.8755, 0.8499], ["O", 0.7528, 0.2662, 0.7587], ["O", 0.3151, 0.5887, 0.9015], ["O", 0.4791, 0.4879, 0.6297], ["O", 0.844, 0.6689, 0.9648], ["Zr", 0.1171, 0.4948, 0.8218], ["Zr", 0.3676, 0.0155, 0.9334], ["O", 0.6316, 0.4019, 0.8074], ["O", 0.0644, 0.5412, 0.6783], ["O", 0.5678, 0.6338, 0.8581], ["O", 0.1931, 0.2894, 0.8984], ["O", 0.9856, 0.9894, 0.6292], ["O", 0.3018, 0.4939, 0.8356], ["O", 0.1279, 0.3208, 0.6798], ["O", 0.7833, 0.0116, 0.8618], ["O", 0.8572, 0.6814, 0.6265], ["O", 0.5867, 0.0303, 0.7201], ["Sc", 0.8482, 0.8422, 0.7749], ["O", 0.0053, 0.4959, 0.9645], ["Zr", 0.0549, 0.6726, 0.7698], ["Zr", 0.2267, 0.2346, 0.7026], ["Zr", 0.3671, 0.4707, 0.8791], ["O", 0.5147, 0.4364, 0.9043], ["O", 0.3379, 0.6581, 0.6297], ["O", 0.6508, 0.1991, 0.8493], ["O", 0.3555, 0.3561, 0.7874], ["Zr", 0.9558, 0.319, 0.6611], ["O", 0.4958, 0.1897, 0.6841], ["Zr", 0.5517, 0.3679, 0.6585], ["O", 0.9922, 0.9957, 0.9637], ["O", 0.1718, 0.8362, 0.9632], ["O", 0.1481, 0.3098, 0.7363]]}, "structure_after_r2scan": {"lattice_angstrom": [[9.228, 5.328, 0.0], [-9.228, 5.328, 0.0], [0.0, 0.0, 46.198]], "sites_fractional": [["Si", 0.9935, 0.4939, 0.5934], ["Si", 0.1637, 0.8329, 0.5926], ["Si", 0.0021, 0.0037, 0.5915], ["Si", 0.164, 0.3342, 0.5921], ["Si", 0.3321, 0.6642, 0.5946], ["Si", 0.3347, 0.1658, 0.5933], ["Si", 0.4933, 0.4955, 0.5938], ["Si", 0.671, 0.8337, 0.5955], ["Si", 0.4955, 0.998, 0.5953], ["Si", 0.6668, 0.3409, 0.5923], ["Si", 0.8351, 0.6701, 0.5917], ["Si", 0.8319, 0.1659, 0.5942], ["C", 0.1638, 0.6637, 0.581], ["C", 0.3321, 0.9988, 0.5795], ["C", 0.1695, 0.1691, 0.5796], ["C", 0.3321, 0.5003, 0.5791], ["C", 0.5017, 0.8335, 0.582], ["C", 0.4976, 0.333, 0.5793], ["C", 0.6636, 0.6641, 0.5809], ["C", 0.8323, 0.0006, 0.5798], ["C", 0.6643, 0.168, 0.5817], ["C", 0.8343, 0.5031, 0.5788], ["C", 0.9996, 0.8354, 0.5785], ["C", 0.9962, 0.3311, 0.5793], ["Si", 0.1661, 0.6656, 0.5393], ["Si", 0.3333, 0.9999, 0.5388], ["Si", 0.1677, 0.1672, 0.5387], ["Si", 0.3334, 0.5002, 0.5387], ["Si", 0.5006, 0.8334, 0.5399], ["Si", 0.4991, 0.3331, 0.5386], ["Si", 0.6655, 0.666, 0.5392], ["Si", 0.8326, 0.0, 0.539], ["Si", 0.6659, 0.1665, 0.5396], ["Si", 0.8338, 0.5007, 0.5383], ["Si", 0.0, 0.8336, 0.5382], ["Si", 0.999, 0.3328, 0.5387], ["C", 0.1667, 0.5, 0.5252], ["C", 0.3333, 0.8333, 0.5252], ["C", 0.1667, 1.0, 0.5252], ["C", 0.3333, 0.3333, 0.5252], ["C", 0.5, 0.6667, 0.5252], ["C", 0.5, 0.1667, 0.5252], ["C", 0.6667, 0.5, 0.5252], ["C", 0.8333, 0.8333, 0.5252], ["C", 0.6667, 1.0, 0.5252], ["C", 0.8333, 0.3333, 0.5252], ["C", 0.0, 0.6667, 0.5252], ["C", 0.0, 0.1667, 0.5252], ["Si", 0.1667, 0.5, 0.4842], ["Si", 0.3333, 0.8333, 0.4842], ["Si", 0.1667, 1.0, 0.4842], ["Si", 0.3333, 0.3333, 0.4842], ["Si", 0.5, 0.6667, 0.4842], ["Si", 0.5, 0.1667, 0.4842], ["Si", 0.6667, 0.5, 0.4842], ["Si", 0.8333, 0.8333, 0.4842], ["Si", 0.6667, 1.0, 0.4842], ["Si", 0.8333, 0.3333, 0.4842], ["Si", 0.0, 0.6667, 0.4842], ["Si", 0.0, 0.1667, 0.4842], ["C", 0.1667, 0.6667, 0.4705], ["C", 0.3333, 0.0, 0.4705], ["C", 0.1667, 0.1667, 0.4705], ["C", 0.3333, 0.5, 0.4705], ["C", 0.5, 0.8333, 0.4705], ["C", 0.5, 0.3333, 0.4705], ["C", 0.6667, 0.6667, 0.4705], ["C", 0.8333, 0.0, 0.4705], ["C", 0.6667, 0.1667, 0.4705], ["C", 0.8333, 0.5, 0.4705], ["C", 0.0, 0.8333, 0.4705], ["C", 0.0, 0.3333, 0.4705], ["Si", 0.1667, 0.6667, 0.4297], ["Si", 0.3333, 0.0, 0.4297], ["Si", 0.1667, 0.1667, 0.4297], ["Si", 0.3333, 0.5, 0.4297], ["Si", 0.5, 0.8333, 0.4297], ["Si", 0.5, 0.3333, 0.4297], ["Si", 0.6667, 0.6667, 0.4297], ["Si", 0.8333, 0.0, 0.4297], ["Si", 0.6667, 0.1667, 0.4297], ["Si", 0.8333, 0.5, 0.4297], ["Si", 0.0, 0.8333, 0.4297], ["Si", 0.0, 0.3333, 0.4297], ["C", 1.0, 0.5, 0.4162], ["C", 0.1667, 0.8333, 0.4162], ["C", 0.0, 0.0, 0.4162], ["C", 0.1667, 0.3333, 0.4162], ["C", 0.3333, 0.6667, 0.4162], ["C", 0.3333, 0.1667, 0.4162], ["C", 0.5, 0.5, 0.4162], ["C", 0.6667, 0.8333, 0.4162], ["C", 0.5, 1.0, 0.4162], ["C", 0.6667, 0.3333, 0.4162], ["C", 0.8333, 0.6667, 0.4162], ["C", 0.8333, 0.1667, 0.4162], ["Si", 1.0, 0.5, 0.3752], ["Si", 0.1667, 0.8333, 0.3752], ["Si", 0.0, 0.0, 0.3752], ["Si", 0.1667, 0.3333, 0.3752], ["Si", 0.3333, 0.6667, 0.3752], ["Si", 0.3333, 0.1667, 0.3752], ["Si", 0.5, 0.5, 0.3752], ["Si", 0.6667, 0.8333, 0.3752], ["Si", 0.5, 1.0, 0.3752], ["Si", 0.6667, 0.3333, 0.3752], ["Si", 0.8333, 0.6667, 0.3752], ["Si", 0.8333, 0.1667, 0.3752], ["C", 0.1667, 0.6667, 0.3615], ["C", 0.3333, 0.0, 0.3615], ["C", 0.1667, 0.1667, 0.3615], ["C", 0.3333, 0.5, 0.3615], ["C", 0.5, 0.8333, 0.3615], ["C", 0.5, 0.3333, 0.3615], ["C", 0.6667, 0.6667, 0.3615], ["C", 0.8333, 0.0, 0.3615], ["C", 0.6667, 0.1667, 0.3615], ["C", 0.8333, 0.5, 0.3615], ["C", 0.0, 0.8333, 0.3615], ["C", 0.0, 0.3333, 0.3615], ["H", 0.1667, 0.6667, 0.3384], ["H", 0.3333, 0.0, 0.3384], ["H", 0.1667, 0.1667, 0.3384], ["H", 0.3333, 0.5, 0.3384], ["H", 0.5, 0.8333, 0.3384], ["H", 0.5, 0.3333, 0.3384], ["H", 0.6667, 0.6667, 0.3384], ["H", 0.8333, 0.0, 0.3384], ["H", 0.6667, 0.1667, 0.3384], ["H", 0.8333, 0.5, 0.3384], ["H", 0.0, 0.8333, 0.3384], ["H", 0.0, 0.3333, 0.3384], ["Si", 0.002, 0.4997, 0.9998], ["Si", 0.1684, 0.8321, 0.9989], ["Si", 0.9979, 0.9976, 0.9999], ["Si", 0.1662, 0.3302, 0.999], ["Si", 0.3328, 0.6653, 0.9995], ["Si", 0.3319, 0.1657, 0.9991], ["Si", 0.5021, 0.5002, 0.9997], ["Si", 0.6654, 0.8301, 0.0014], ["Si", 0.5013, 0.001, 0.9999], ["Si", 0.669, 0.3358, 0.9997], ["Si", 0.8354, 0.666, 0.0002], ["Si", 0.8333, 0.1654, 0.0016], ["C", 0.1669, 0.6664, 0.0133], ["C", 0.3333, 0.9997, 0.0129], ["C", 0.1658, 0.1643, 0.0132], ["C", 0.3336, 0.4983, 0.0126], ["C", 0.4991, 0.8327, 0.0134], ["C", 0.4998, 0.3316, 0.0127], ["C", 0.6682, 0.6651, 0.014], ["C", 0.8333, 0.999, 0.0141], ["C", 0.6675, 0.1682, 0.0135], ["C", 0.8353, 0.5, 0.0136], ["C", 0.0017, 0.833, 0.0129], ["C", 0.0013, 0.3327, 0.0134], ["Si", 0.1665, 0.6667, 0.0542], ["Si", 0.3329, 0.9998, 0.0541], ["Si", 0.1665, 0.1661, 0.0542], ["Si", 0.3333, 0.4995, 0.0539], ["Si", 0.4993, 0.8331, 0.0543], ["Si", 0.4998, 0.3327, 0.0541], ["Si", 0.6669, 0.6661, 0.0546], ["Si", 0.8336, 0.9999, 0.0548], ["Si", 0.6666, 0.1671, 0.0545], ["Si", 0.8337, 0.5, 0.0544], ["Si", 0.0005, 0.8333, 0.0542], ["Si", 0.0005, 0.3334, 0.0544], ["C", 0.1667, 0.5, 0.068], ["C", 0.3333, 0.8333, 0.068], ["C", 0.1667, 1.0, 0.068], ["C", 0.3333, 0.3333, 0.068], ["C", 0.5, 0.6667, 0.068], ["C", 0.5, 0.1667, 0.068], ["C", 0.6667, 0.5, 0.068], ["C", 0.8333, 0.8333, 0.068], ["C", 0.6667, 1.0, 0.068], ["C", 0.8333, 0.3333, 0.068], ["C", 0.0, 0.6667, 0.068], ["C", 0.0, 0.1667, 0.068], ["Si", 0.1667, 0.5, 0.109], ["Si", 0.3333, 0.8333, 0.109], ["Si", 0.1667, 1.0, 0.109], ["Si", 0.3333, 0.3333, 0.109], ["Si", 0.5, 0.6667, 0.109], ["Si", 0.5, 0.1667, 0.109], ["Si", 0.6667, 0.5, 0.109], ["Si", 0.8333, 0.8333, 0.109], ["Si", 0.6667, 1.0, 0.109], ["Si", 0.8333, 0.3333, 0.109], ["Si", 0.0, 0.6667, 0.109], ["Si", 0.0, 0.1667, 0.109], ["C", 0.1667, 0.6667, 0.1227], ["C", 0.3333, 0.0, 0.1227], ["C", 0.1667, 0.1667, 0.1227], ["C", 0.3333, 0.5, 0.1227], ["C", 0.5, 0.8333, 0.1227], ["C", 0.5, 0.3333, 0.1227], ["C", 0.6667, 0.6667, 0.1227], ["C", 0.8333, 0.0, 0.1227], ["C", 0.6667, 0.1667, 0.1227], ["C", 0.8333, 0.5, 0.1227], ["C", 0.0, 0.8333, 0.1227], ["C", 0.0, 0.3333, 0.1227], ["Si", 0.1667, 0.6667, 0.1635], ["Si", 0.3333, 0.0, 0.1635], ["Si", 0.1667, 0.1667, 0.1635], ["Si", 0.3333, 0.5, 0.1635], ["Si", 0.5, 0.8333, 0.1635], ["Si", 0.5, 0.3333, 0.1635], ["Si", 0.6667, 0.6667, 0.1635], ["Si", 0.8333, 0.0, 0.1635], ["Si", 0.6667, 0.1667, 0.1635], ["Si", 0.8333, 0.5, 0.1635], ["Si", 0.0, 0.8333, 0.1635], ["Si", 0.0, 0.3333, 0.1635], ["C", 1.0, 0.5, 0.177], ["C", 0.1667, 0.8333, 0.177], ["C", 0.0, 0.0, 0.177], ["C", 0.1667, 0.3333, 0.177], ["C", 0.3333, 0.6667, 0.177], ["C", 0.3333, 0.1667, 0.177], ["C", 0.5, 0.5, 0.177], ["C", 0.6667, 0.8333, 0.177], ["C", 0.5, 1.0, 0.177], ["C", 0.6667, 0.3333, 0.177], ["C", 0.8333, 0.6667, 0.177], ["C", 0.8333, 0.1667, 0.177], ["Si", 1.0, 0.5, 0.218], ["Si", 0.1667, 0.8333, 0.218], ["Si", 0.0, 0.0, 0.218], ["Si", 0.1667, 0.3333, 0.218], ["Si", 0.3333, 0.6667, 0.218], ["Si", 0.3333, 0.1667, 0.218], ["Si", 0.5, 0.5, 0.218], ["Si", 0.6667, 0.8333, 0.218], ["Si", 0.5, 1.0, 0.218], ["Si", 0.6667, 0.3333, 0.218], ["Si", 0.8333, 0.6667, 0.218], ["Si", 0.8333, 0.1667, 0.218], ["C", 0.1667, 0.6667, 0.2317], ["C", 0.3333, 0.0, 0.2317], ["C", 0.1667, 0.1667, 0.2317], ["C", 0.3333, 0.5, 0.2317], ["C", 0.5, 0.8333, 0.2317], ["C", 0.5, 0.3333, 0.2317], ["C", 0.6667, 0.6667, 0.2317], ["C", 0.8333, 0.0, 0.2317], ["C", 0.6667, 0.1667, 0.2317], ["C", 0.8333, 0.5, 0.2317], ["C", 0.0, 0.8333, 0.2317], ["C", 0.0, 0.3333, 0.2317], ["H", 0.1667, 0.6667, 0.2548], ["H", 0.3333, 0.0, 0.2548], ["H", 0.1667, 0.1667, 0.2548], ["H", 0.3333, 0.5, 0.2548], ["H", 0.5, 0.8333, 0.2548], ["H", 0.5, 0.3333, 0.2548], ["H", 0.6667, 0.6667, 0.2548], ["H", 0.8333, 0.0, 0.2548], ["H", 0.6667, 0.1667, 0.2548], ["H", 0.8333, 0.5, 0.2548], ["H", 0.0, 0.8333, 0.2548], ["H", 0.0, 0.3333, 0.2548], ["O", 0.7593, 0.4193, 0.9098], ["Zr", 0.2168, 0.6411, 0.9285], ["O", 0.7695, 0.1484, 0.91], ["O", 0.7322, 0.3225, 0.6748], ["Zr", 0.7707, 0.9807, 0.9375], ["O", 0.1178, 0.6321, 0.8488], ["O", 0.5194, 0.5035, 0.9645], ["Zr", 0.3054, 0.8304, 0.8271], ["O", 0.7027, 0.8359, 0.6307], ["O", 0.1607, 0.8392, 0.6277], ["O", 0.6848, 0.7517, 0.7336], ["O", 0.135, 0.0054, 0.6777], ["Sc", 0.8062, 0.5704, 0.8174], ["O", 0.8686, 0.777, 0.8506], ["Zr", 0.9645, 0.5256, 0.8789], ["O", 0.8439, 0.0262, 0.7561], ["O", 0.906, 0.7253, 0.6864], ["Zr", 0.1471, 0.1829, 0.7695], ["O", 0.0189, 0.9989, 0.7915], ["O", 0.9606, 0.4689, 0.6291], ["O", 0.7796, 0.4808, 0.8568], ["O", 0.1583, 0.3113, 0.9637], ["Zr", 0.9235, 0.2818, 0.7538], ["Zr", 0.5881, 0.3163, 0.8751], ["O", 0.5027, 0.0125, 0.9646], ["O", 0.4393, 0.0063, 0.801], ["O", 0.3232, 0.6608, 0.9645], ["Zr", 0.1763, 0.6264, 0.7069], ["O", 0.6706, 0.3799, 0.627], ["O", 0.0517, 0.112, 0.8487], ["O", 0.3453, 0.3326, 0.6808], ["Zr", 0.845, 0.3309, 0.9377], ["O", 0.163, 0.0646, 0.7342], ["O", 0.6227, 0.8594, 0.9074], ["O", 0.4374, 0.3302, 0.8509], ["O", 0.6589, 0.4022, 0.7297], ["Zr", 0.729, 0.9602, 0.7206], ["O", 0.0504, 0.6823, 0.9102], ["O", 0.1739, 0.9967, 0.919], ["O", 0.0276, 0.4922, 0.7413], ["O", 0.2129, 0.6626, 0.7961], ["Sc", 0.9977, 0.8095, 0.9337], ["O", 0.7831, 0.7172, 0.9126], ["O", 0.9743, 0.7494, 0.7994], ["O", 0.6566, 0.5252, 0.6761], ["O", 0.5013, 0.1345, 0.9021], ["O", 0.8303, 0.2085, 0.7109], ["Zr", 0.7306, 0.602, 0.7172], ["Zr", 0.8762, 0.8712, 0.6541], ["O", 0.6742, 0.6402, 0.7971], ["Zr", 0.0425, 0.9377, 0.8319], ["O", 0.0183, 0.4225, 0.9105], ["Zr", 0.4745, 0.4595, 0.8146], ["Zr", 0.1514, 0.1647, 0.935], ["O", 0.157, 0.3404, 0.6271], ["O", 0.3527, 0.1666, 0.6294], ["O", 0.2203, 0.9412, 0.8423], ["O", 0.3578, 0.8495, 0.9133], ["Zr", 0.304, 0.4817, 0.6551], ["O", 0.6847, 0.3528, 0.9635], ["Zr", 0.309, 0.9694, 0.6559], ["Sc", 0.0981, 0.8695, 0.7134], ["O", 0.0472, 0.2963, 0.7894], ["Zr", 0.6154, 0.1872, 0.8049], ["O", 0.4736, 0.9902, 0.6306], ["Zr", 0.8509, 0.5433, 0.6574], ["Zr", 0.5712, 0.9931, 0.883], ["O", 0.9207, 0.4712, 0.7981], ["Zr", 0.9567, 0.1714, 0.8768], ["Zr", 0.6324, 0.2074, 0.7134], ["O", 0.2224, 0.8141, 0.6863], ["O", 0.8277, 0.162, 0.9654], ["O", 0.1866, 0.7734, 0.7392], ["O", 0.8359, 0.1674, 0.63], ["O", 0.3278, 0.5966, 0.6922], ["O", 0.8691, 0.99, 0.6878], ["O", 0.3207, 0.1599, 0.9629], ["O", 0.6704, 0.8302, 0.9665], ["O", 0.9483, 0.0417, 0.9126], ["Zr", 0.7138, 0.7796, 0.8755], ["O", 0.9138, 0.7212, 0.7441], ["O", 0.9706, 0.3485, 0.8547], ["Zr", 0.6644, 0.5217, 0.9362], ["O", 0.4554, 0.8499, 0.8532], ["O", 0.713, 0.2094, 0.765], ["O", 0.3161, 0.5792, 0.9012], ["O", 0.4684, 0.4732, 0.6298], ["O", 0.841, 0.6645, 0.9643], ["Zr", 0.1008, 0.4607, 0.8205], ["Zr", 0.361, 0.0107, 0.9349], ["O", 0.6099, 0.3697, 0.8074], ["O", 0.0013, 0.519, 0.6815], ["O", 0.554, 0.6144, 0.8561], ["O", 0.1804, 0.2751, 0.8973], ["O", 0.0088, 0.0075, 0.6268], ["O", 0.2863, 0.4642, 0.8348], ["O", 0.0968, 0.3215, 0.6791], ["O", 0.7626, 0.9919, 0.8629], ["O", 0.8534, 0.6861, 0.6277], ["O", 0.565, 0.9946, 0.718], ["Sc", 0.8325, 0.8173, 0.7724], ["O", 0.0022, 0.4926, 0.9641], ["Zr", 0.0484, 0.6518, 0.7704], ["Zr", 0.1536, 0.1839, 0.6977], ["Zr", 0.3569, 0.4511, 0.8783], ["O", 0.5105, 0.4264, 0.9039], ["O", 0.3291, 0.6462, 0.6297], ["O", 0.6249, 0.1699, 0.8503], ["O", 0.3386, 0.3271, 0.7851], ["Zr", 0.9135, 0.2969, 0.6637], ["O", 0.4571, 0.1483, 0.6845], ["Zr", 0.5115, 0.3241, 0.6583], ["O", 0.9878, 0.9925, 0.9635], ["O", 0.1709, 0.8328, 0.9628], ["O", 0.0983, 0.2653, 0.7349]]}, "definitions": "The barrier for holes is the channel's valence edge less the insulator's, and that for electrons is the insulator's conduction edge less the channel's. By our own rule, the glass's valence edge passes over one filled level for every 20 anions, which in oxides usually puts it 0.2 to 0.7 eV under the highest, and with nitrogen can put it further. Its conduction edge passes over up to as many empty levels that are spread over fewer than ten atoms.", "run_times": ["r²SCAN and HSE06 on the channel's crystal (8 atoms): 8 s on 16 vCPUs (Intel Xeon).", "melt, quench and vibrations of the glass with PET-MAD, 6 runs (103 atoms): 1,187 to 2,094 s each on 4 vCPUs (AMD EPYC, Intel Xeon).", "r²SCAN relaxation of the glass in the DFT code, 6 runs (103 atoms): 127 to 1,680 s each on 16 vCPUs (AMD EPYC, Intel Xeon).", "levels of the glass in the DFT code, once with HSE06 and twice with dielectric-dependent PBE0, 6 runs (103 atoms): 206 to 635 s each on 16 vCPUs (AMD EPYC, Intel Xeon).", "melt and quench of the insulator on the channel with PET-MAD, 10 runs (283 atoms): 1,147 to 2,979 s each on 16 vCPUs (AMD EPYC).", "r²SCAN relaxation of the stack in the DFT code, 10 runs (379 atoms): 227 to 601 s each on 16 vCPUs (Intel Xeon)."]}